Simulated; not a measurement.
{"formula": "Li3Ru2O6", "space_group": "C2/m", "property": "Mössbauer parameters", "of": {"nucleus": "99Ru"}, "method": {"name": "r²SCAN", "program": "dft", "known_error": "In our tests its isomer shifts missed 11 measured ones by 0.06 mm/s on average, of a range of 1.9."}, "notes": ["The parameters are for atoms at rest. Velocities are for the γ ray of 89.4 keV. The coupling is eQVzz, for the excited level's tabulated quadrupole moment Q of +231 mb (Stone, IAEA, INDC(NDS)-0833, 2021).", "The hyperfine field rests on the calculated magnetic order, leaves out its orbital and dipolar parts, which can be as large, and isn't given as a value. In our tests on two oxides, with parallel spins, it was 0.9 and 2.9 times the measured one.", "The isomer shift is against Ru metal, from the density at the nucleus by a straight line that is fitted to the measured shifts of 11 sites. Four of those are complex ions, which we calculated in salts of our own choice. We haven't compared this nucleus's calculated couplings with measured ones.", "The gradients are those of the magnetic state, whose order, uneven filling of the orbitals or slight distortion can give a site a gradient or an asymmetry that the structure's symmetry forbids.", "The gradient at Ru depends on how its open d shell is filled, which spin–orbit coupling, left out here, can change. In our tests on four salts of Fe with nearly degenerate d orbitals, the splittings were mostly 1.6 to 3 times too large.", "The remaining notes are on the crystal's structure and ground state.", "r²SCAN can choose the wrong magnetic order, or give one to a crystal that really has none."], "caution": "The crystal's structure or ground state is in some doubt; see the notes after the results.", "structure": {"cell": {"a": 5.104, "b": 8.488, "c": 5.066, "beta": 106.85}, "sites": [["Li", "2a", 0, 0, 0], ["Li", "4h", 0, 0.1654, 0.5], ["Ru", "4g", 0, 0.3519, 0], ["O", "4i", 0.2554, 0, 0.7472], ["O", "8j", 0.2321, 0.1807, 0.2121]], "relaxed_in": "r²SCAN", "starting_structure": "a calculated one from the Open Quantum Materials Database"}, "values": {"sites": {"Ru": {"isomer_shift_mm_per_s": -0.09, "quadrupole_coupling_mm_per_s": 0.57, "Vzz_1e21_V_per_m2": 7.34, "asymmetry": 0.57, "Vzz_axis": "at 13° to its shortest bond (to O)", "contact_hyperfine_field_T": null}}}, "ground_state": {"method": "r²SCAN", "program": "dft", "energy_above_hull_meV_per_atom": 60, "magnetic_order": "antiferromagnetic"}, "notes_on_the_results": {"notes": ["At Ru the calculation gives a contact hyperfine field of size 22.9 T.", "By Löwdin's projections, Ru's d orbitals hold 6.20 electrons, and dxy + dx²−y² − (dxz + dyz)/2 − dz² is +0.28, with z along the axis of Vzz. These counts move charge from anions to cations, so they compare only between sites with like neighbours, and to about 0.03 electron. A positive imbalance makes Vzz more positive, but uneven p orbitals, which aren't counted, often outweigh it.", "The remaining notes are on the crystal's structure and ground state.", "The pattern of the opposed spins is in doubt, since the order that was lowest in rougher runs seems to lack a change of structure by which the ground state gained.", "In its magnetic order, a distortion strains the crystal by up to 0.6% and shifts atoms by up to 0.03 Å, which is averaged out in the structure that is given.", "Without a U, the gap in r²SCAN of a compound with moments on an open d shell can be several times too narrow.", "The ground state leaves out spin–orbit coupling, which is strong on Ru, and can change or remove the moments, and with them the order and any gap."]}, "run_times": {"this_property": ["r²SCAN single point with electric field gradients (22 atoms, 256 k-points, spin-polarised): 18 s on 16 vCPUs (AMD EPYC).", "r²SCAN single point (22 atoms, 256 k-points, spin-polarised): 22 s on 16 vCPUs (AMD EPYC).", "Together these used 11 vCPU-minutes."]}}